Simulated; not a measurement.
{"formula": "MgSiAsP", "space_group": "I2_12_12_1", "property": "point defect", "of": {"defect": "Mg vacancy"}, "method": {"name": "r²SCAN supercell at one k-point, searched from several starting structures in PBEsol, corrected for its size, and set against HSE06's band edges", "program": "VASP 6.6.1, with our DFT code for the band edges and the permittivity, and pydefect 0.10.1 for the correction"}, "notes": ["Charges from +2 to −2 were calculated, in a supercell of 48 atoms whose images lie 10.6 Å apart. There, at one mean-value k-point, away from Γ, VASP relaxed 31 defect structures with PBEsol, and then, with r²SCAN, the best at each charge that the defect held. A relaxation stops, often at its first step in the second functional, once it is predicted to gain under 4 meV more in the first or 8 meV in the second, and that gain is counted. One that runs out of steps may have up to 50 meV left. The size correction (after Kumagai and Oba) uses a static permittivity of 10.3 to 10.7 by axis.", "The remaining notes are on the crystal's structure and ground state.", "The gap in r²SCAN is typically 20 to 30% too narrow, by our tests."], "caution": "Some of these results are doubtful; see the notes after them.", "values": {"host_band_gap_eV": 1.89, "stable_charges": [2, 1, 0, -1, -2], "further_charges_may_be_stable": true, "transition_levels": [{"charges": "+2/+1", "above_valence_band_eV": 0.17, "below_conduction_band_eV": 1.72}, {"charges": "+1/0", "above_valence_band_eV": 0.41, "below_conduction_band_eV": 1.48}, {"charges": "0/-1", "above_valence_band_eV": 0.63, "below_conduction_band_eV": 1.26}, {"charges": "-1/-2", "above_valence_band_eV": 0.7, "below_conduction_band_eV": 1.2}], "formation_energy_with_fermi_level_at_valence_band_top_eV": {"+2": 2.18, "+1": 2.35, "0": 2.76, "-1": 3.39, "-2": 4.09}, "formation_energy_with_fermi_level_in_mid_gap_eV": 2.2, "growth_for_these_energies": {"favours_the_defect": "most", "chemical_potentials_from_elements_at_0_K_eV": {"Mg": -1.35}, "in_equilibrium_with": ["solid MgSiAs₂ from the Materials Project", "solid SiAs₂ from the Materials Project"]}, "opposite_growth": {"chemical_potentials_from_elements_at_0_K_eV": {"Mg": -1.14}, "in_equilibrium_with": ["elemental Si", "solid MgSiAs₂ from the Materials Project", "solid Mg₃As₂ from the Materials Project"], "adds_to_formation_energy_eV": 0.2}, "unpaired_electrons": {"+2": 0, "+1": 1, "0": 0, "-1": 1, "-2": 0}}, "structure": {"cell": {"a": 5.78, "b": 5.853, "c": 10.44}, "sites": [["Mg", "4c", 0, 0.25, 0.1172], ["Si", "4c", 0, 0.25, 0.621], ["As", "4a", 0.2838, 0, 0.25], ["P", "4b", 0.25, 0.5452, 0]], "relaxed_in": "r²SCAN", "starting_structure": "a calculated one, made by putting other elements into a structure from the Materials Project or the Crystallography Open Database and relaxing it with the learned potential PET-OMat"}, "ground_state": {"method": "r²SCAN", "program": "our DFT code", "energy_above_hull_meV_per_atom": 5, "magnetic_order": "none"}, "notes_on_the_results": {"notes": ["Aligned by the mean electrostatic potential, HSE06's valence-band top lies 0.27 eV below r²SCAN's, and its conduction-band bottom 0.06 eV above r²SCAN's, whose gap is 1.56 eV with the supercell's settings. Unless it is said below, a deep level stays put while those edges move, so its depth changes by that edge's shift.", "At a charge of −1 the hole has a wide orbital made of the band's own states, so that hole's energy is counted from the valence-band top, and moves with it from r²SCAN to HSE06.", "At a charge of −2, its 2 nearest P (at first 2.56 Å away) move about 0.1 Å inwards, and its 2 nearest As (at first 2.60 Å away) move about 0.25 Å inwards. At a charge of −1, with one unpaired electron and 57% of the atoms' spin on two P and one As, its 2 nearest P (at first 2.56 Å away) move about 0.1 Å inwards, and its 2 nearest As (at first 2.60 Å away) move about 0.2 Å inwards. At a charge of 0, one As atom nearby moves 1.2 Å towards the site, and then has 1 P at 2.42 Å, 1 Si at 2.43 Å and 1 Mg at 2.67 Å. At a charge of +1, with one unpaired electron and 54% of the atoms' spin on one P, one As atom nearby moves 1.2 Å towards the site, and then has 1 P at 2.42 Å, 1 Si at 2.45 Å and 1 Mg at 2.72 Å. At a charge of +2, one As atom nearby moves 2.5 Å, into the empty site, and then has 1 As at 2.48 Å and 2 P at 2.48 to 2.53 Å.", "These energies put the crystal 5 meV per atom above its competing phases of other formulas, which is within the functional's error, so it is taken as level with them, which narrows the chemical potentials' range or fixes them.", "The following capture's numbers are only for information, and aren't settled, since a carrier has a wide orbital, which so small a cell confines. At a charge of −1 the defect can capture an electron from the conduction-band bottom, which frees 1.20 eV. The atoms then move, by 1.2 amu^½ Å in mass-weighted distance, and give 0.11 eV to phonons, so the emission peaks at 1.08 eV. Of that relaxation, 0.04 eV is the correction for the cell's size, mostly for the ions' polarisation beyond it. The motion and its forces are only those within the cell. They relax too little within the cell for the phonons' energy to be told from noise, but by a classical estimate the band is 0.18 eV wide at half its height at 300 K. As it came, that energy is 35 meV, for a Huang–Rhys factor of 3.2, which is only for information. The two states' parabolas cross 2.6 eV up, which is the classical barrier to capture without light. Any error in HSE06's gap passes into these energies.", "At a charge of +2 at least one starting structure didn't settle, or rearranged the whole cell, and is left out. At a charge of 0 or above, the vacancy's holes can bond the anions around it in many ways. So further starting structures brought those anions together, or moved one towards the empty site. The most promising new structures, if any, were also relaxed in r²SCAN, and count where it finds them clearly lower. A still lower one isn't ruled out. That near the valence-band top, and at so high a charge, (+2/+1) may not lie in the gap at all, given the error of the correction for the cell's size.", "With the Fermi level at the valence-band top, Si on Mg's site and a distant vacancy of Si together cost 1.5 eV less, so there this vacancy may turn into such a pair.", "The level (+2/+1) lies inside r²SCAN's own valence band, and would leave the gap if it moved with that edge to HSE06's. The charges +1, 0 and −1 are stable by 0.12 eV at most, which is within this method's error, so they may not all be stable. At a charge of +2 it has in effect become As on Mg's site beside a vacancy of As. No barrier to that change was calculated, so a plain vacancy may persist, with other levels. Only the nearest neighbours are listed, so longer bonds may be left out."], "on_the_method": {"known_error": "This sort of defect wasn't checked systematically, but donors' levels deeper than 0.1 eV were 0.4 eV from measured ones on average, and anion vacancies' 0.6 eV; formation energies were 0.5 eV off for Schottky and Frenkel pairs, nearly all in halides, and a like calculation of neutral oxygen vacancies was 0.8 eV off."}}, "run_times": {"this_property": ["Our DFT code, r²SCAN single point (8 atoms, 72 k-points): 10 s on 4 vCPUs (AMD EPYC).", "Our DFT code, HSE06 single point with band energies (8 atoms, 4×4×4 k-mesh, bands at 3 k-points): 42 s on 16 vCPUs (AMD EPYC).", "Our DFT code, r²SCAN single point with band energies (8 atoms, 5×5×5 k-mesh, bands at 4 k-points): 11 s on 4 vCPUs (AMD EPYC).", "Our DFT code, r²SCAN DFPT Γ-point phonons, permittivity and Born charges with their ground state (8 atoms, 96 k-points, further k-points of its own for the field's response): 31 s on 16 vCPUs (AMD EPYC).", "pydefect, finite-size charge corrections, 30 runs: 2 to 3 s each on 4 vCPUs (AMD EPYC), summing to 67 s.", "Its runs, timed or not, include those on the perfect crystal, and any on an element, but not those behind its hull of competing phases."]}}